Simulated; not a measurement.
{"material": "Rh(111) on O-ended PtCoO₂(0001) (delafossite structure)", "family": "metal films on metallic oxides", "design": {"metal": "Rh(111)", "substrate": "PtCoO2(0001):O"}, "interface": "Rh(111) on O-ended PtCoO₂(0001) (delafossite structure)", "metal_structure": "fcc", "model": "A clean film on a clean face, at 0 K. It is strained to a common cell with at least six of its atoms to a layer, and never to a smaller one or a multiple of that, even where the two lattices match, so it usually meets the face at many different sites. The work of adhesion is the work to part them, or twice the metal's surface energy if that is less. The contact angle follows from it by the Young–Dupré equation.", "method": "r²SCAN+rVV10 with PAW at 450 eV, in the DFT code. The learned potential PET-MAD searched for the face's reconstruction and the film's placing, and DFT relaxed the lowest that it found, with the ceramic's lower half held and the film's outer layers rigid. There is no dipole correction. Each material's crystal and surface energy, and an insulator's band edges, were calculated once beforehand, and aren't among this design's timed runs.", "check_against_measurements": {"summary": "No measurement of wetting was found for these crystals, so the values are unchecked. On insulating oxides and halides, the same method's changes were 0.73 J/m² off, against 0.84 for predicting none.", "properties": {}}, "warnings": ["This face's ending names its highest atoms, or an ionic crystal's highest cation, which needn't make up its whole outer plane."], "caution": "Some of these results are doubtful; see the notes after them.", "work_of_adhesion_J_per_m2": 3.15, "work_to_part_J_per_m2": 3.15, "work_to_part_before_sides_relax_J_per_m2": 3.66, "work_to_part_by_PET_MAD_J_per_m2": 2.23, "given_back_as_sides_relax_J_per_m2": {"film": 0.29, "ceramic": 0.22}, "contact_angle_degrees": 80, "metal_surface_energy_J_per_m2": 2.67, "ceramic_surface_energy_mean_of_both_faces_J_per_m2": 2.87, "first_layer_above_highest_ceramic_atom_angstrom": 1.99, "first_layer_to_nearest_ceramic_atom": {"Rh–Pt": {"least_angstrom": 6.01, "mean_angstrom": 6.05, "film_atoms": 7, "film_atoms_near_the_least": 7, "near_means_within_angstrom": 0.35}, "Rh–O": {"least_angstrom": 2.03, "mean_angstrom": 2.08, "film_atoms": 7, "film_atoms_near_the_least": 7, "near_means_within_angstrom": 0.35}, "Rh–Co": {"least_angstrom": 3.1, "mean_angstrom": 3.21, "film_atoms": 7, "film_atoms_near_the_least": 7, "near_means_within_angstrom": 0.35}}, "in_the_top_angstrom_of_a_cell_of_the_bare_face": "1 O and 1 Co", "area_angstrom2": 47.9, "film_principal_strains": [0.0495, 0.0495], "angle_as_laid_between_film_shortest_in_plane_bond_and_face_shortest_repeat_degrees": 21.8, "k_mesh": [4, 4, 1], "crystals": ["PtCoO₂ is indexed in R-3m, with a = 2.811 Å, c = 17.763 Å, as DFT relaxed it. It started from the Materials Project's entry mp-19210, which PET-MAD relaxed first."], "structure_relaxed_by_PET_MAD": {"cell_angstrom": [[-7.028, 2.435, 0.0], [1.406, -7.304, 0.0], [0.0, 0.0, 29.327]], "elements": ["Pt", "Pt", "Pt", "Pt", "Pt", "Pt", "Pt", "O", "O", "O", "O", "O", "O", "O", "Co", "Co", "Co", "Co", "Co", "Co", "Co", "O", "O", "O", "O", "O", "O", "O", "Pt", "Pt", "Pt", "Pt", "Pt", "Pt", "Pt", "O", "O", "O", "O", "O", "O", "O", "Co", "Co", "Co", "Co", "Co", "Co", "Co", "O", "O", "O", "O", "O", "O", "O", "Rh", "Rh", "Rh", "Rh", "Rh", "Rh", "Rh", "Rh", "Rh", "Rh", "Rh", "Rh", "Rh", "Rh", "Rh", "Rh", "Rh", "Rh", "Rh", "Rh", "Rh", "Rh", "Rh", "Rh", "Rh", "Rh", "Rh", "Rh"], "positions_angstrom": [[-1.404, -4.064, 5.5], [-2.809, -1.63, 5.5], [-4.215, 0.805, 5.5], [-5.621, -1.63, 5.5], [0.002, -1.63, 5.5], [0.002, -6.499, 5.5], [-4.215, -4.064, 5.5], [-1.405, -4.057, 7.541], [-2.811, -1.623, 7.541], [-4.216, 0.812, 7.541], [-5.622, -1.623, 7.541], [0.001, -1.623, 7.541], [0.001, -6.492, 7.541], [-4.216, -4.057, 7.541], [-2.811, -4.869, 8.509], [-4.216, -2.434, 8.509], [-5.622, 0.0, 8.509], [0.001, -4.869, 8.509], [-1.405, -2.434, 8.509], [-2.811, 0.0, 8.509], [-5.622, -4.869, 8.509], [-2.811, -3.246, 9.483], [-4.217, -0.812, 9.483], [-5.623, 1.623, 9.483], [-0.0, -3.246, 9.483], [-1.406, -0.812, 9.483], [-1.406, -5.681, 9.483], [-5.623, -3.246, 9.483], [-2.825, -3.25, 11.486], [-4.219, -0.818, 11.486], [-5.628, 1.607, 11.486], [-0.008, -3.251, 11.486], [-1.411, -0.818, 11.491], [-1.404, -5.683, 11.486], [-5.63, -3.257, 11.486], [-2.84, -3.248, 13.48], [-4.216, -0.821, 13.478], [-5.627, 1.59, 13.48], [-0.013, -3.25, 13.478], [-1.413, -0.822, 13.497], [-1.396, -5.677, 13.48], [-5.634, -3.265, 13.478], [-1.427, -4.052, 14.442], [-2.834, -1.628, 14.466], [-4.205, 0.803, 14.442], [-5.632, -1.634, 14.437], [-0.007, -1.649, 14.466], [0.003, -6.494, 14.467], [-4.234, -4.088, 14.442], [-2.819, -4.88, 15.408], [-4.277, -2.491, 15.427], [-5.564, -0.032, 15.427], [-0.022, -4.811, 15.427], [-1.465, -2.435, 15.434], [-2.784, 0.03, 15.434], [-5.613, -4.93, 15.435], [-10.619, -5.089, 17.426], [-7.708, -7.111, 17.411], [-5.765, -9.094, 17.428], [-3.322, -10.192, 17.428], [-8.443, -9.748, 17.425], [-7.932, -4.4, 17.409], [-5.474, -5.56, 17.411], [-10.897, -3.644, 19.54], [-8.715, -5.546, 19.5], [-6.318, -7.205, 19.5], [-4.227, -8.931, 19.56], [-8.956, -8.234, 19.54], [-6.877, -10.052, 19.541], [-6.073, -4.298, 19.497], [-4.425, -4.646, 21.64], [-9.245, -3.951, 21.64], [-7.036, -5.69, 21.64], [-4.827, -7.429, 21.64], [-9.646, -6.733, 21.64], [-7.437, -8.472, 21.64], [-5.228, -10.211, 21.64], [-10.249, -5.226, 23.827], [-8.04, -6.965, 23.827], [-5.831, -8.704, 23.827], [-3.622, -10.443, 23.827], [-8.441, -9.748, 23.827], [-7.638, -4.182, 23.827], [-5.429, -5.922, 23.827]]}, "structure_relaxed_by_DFT": {"cell_angstrom": [[-7.028, 2.435, 0.0], [1.406, -7.304, 0.0], [0.0, 0.0, 29.327]], "elements": ["Pt", "Pt", "Pt", "Pt", "Pt", "Pt", "Pt", "O", "O", "O", "O", "O", "O", "O", "Co", "Co", "Co", "Co", "Co", "Co", "Co", "O", "O", "O", "O", "O", "O", "O", "Pt", "Pt", "Pt", "Pt", "Pt", "Pt", "Pt", "O", "O", "O", "O", "O", "O", "O", "Co", "Co", "Co", "Co", "Co", "Co", "Co", "O", "O", "O", "O", "O", "O", "O", "Rh", "Rh", "Rh", "Rh", "Rh", "Rh", "Rh", "Rh", "Rh", "Rh", "Rh", "Rh", "Rh", "Rh", "Rh", "Rh", "Rh", "Rh", "Rh", "Rh", "Rh", "Rh", "Rh", "Rh", "Rh", "Rh", "Rh", "Rh"], "positions_angstrom": [[-1.404, -4.064, 5.5], [-2.809, -1.63, 5.5], [-4.215, 0.805, 5.5], [-5.621, -1.63, 5.5], [0.002, -1.63, 5.5], [0.002, -6.499, 5.5], [-4.215, -4.064, 5.5], [-1.405, -4.057, 7.541], [-2.811, -1.623, 7.541], [-4.216, 0.812, 7.541], [-5.622, -1.623, 7.541], [0.001, -1.623, 7.541], [0.001, -6.492, 7.541], [-4.216, -4.057, 7.541], [-2.811, -4.869, 8.509], [-4.216, -2.434, 8.509], [-5.622, 0.0, 8.509], [0.001, -4.869, 8.509], [-1.405, -2.434, 8.509], [-2.811, 0.0, 8.509], [-5.622, -4.869, 8.509], [-2.811, -3.246, 9.483], [-4.217, -0.812, 9.483], [-5.623, 1.623, 9.483], [0.0, -3.246, 9.483], [-1.406, -0.812, 9.483], [-1.406, -5.681, 9.483], [-5.623, -3.246, 9.483], [-2.821, -3.244, 11.476], [-4.215, -0.814, 11.476], [-5.624, 1.613, 11.476], [-0.004, -3.245, 11.476], [-1.408, -0.813, 11.483], [-1.401, -5.678, 11.476], [-5.627, -3.251, 11.476], [-2.835, -3.241, 13.465], [-4.214, -0.818, 13.467], [-5.626, 1.598, 13.465], [-0.007, -3.243, 13.467], [-1.411, -0.815, 13.482], [-1.393, -5.673, 13.465], [-5.633, -3.256, 13.467], [-1.42, -4.047, 14.43], [-2.825, -1.624, 14.45], [-4.204, 0.808, 14.431], [-5.628, -1.627, 14.428], [-0.003, -1.636, 14.45], [0.002, -6.491, 14.45], [-4.23, -4.078, 14.43], [-2.816, -4.874, 15.389], [-4.267, -2.486, 15.41], [-5.566, -0.02, 15.41], [-0.023, -4.812, 15.411], [-1.458, -2.427, 15.418], [-2.783, 0.031, 15.418], [-5.614, -4.921, 15.418], [-10.608, -5.09, 17.413], [-7.719, -7.116, 17.396], [-5.765, -9.076, 17.412], [-3.322, -10.195, 17.411], [-8.439, -9.744, 17.419], [-7.928, -4.376, 17.397], [-5.449, -5.565, 17.397], [-10.897, -3.658, 19.524], [-8.7, -5.524, 19.498], [-6.338, -7.219, 19.496], [-4.22, -8.936, 19.534], [-8.963, -8.222, 19.523], [-6.856, -10.051, 19.523], [-6.057, -4.324, 19.499], [-4.424, -4.646, 21.609], [-9.244, -3.95, 21.609], [-7.035, -5.69, 21.609], [-4.826, -7.429, 21.609], [-9.645, -6.733, 21.609], [-7.436, -8.472, 21.609], [-5.227, -10.211, 21.609], [-10.248, -5.226, 23.796], [-8.039, -6.965, 23.796], [-5.83, -8.704, 23.796], [-3.621, -10.443, 23.796], [-8.44, -9.748, 23.796], [-7.637, -4.182, 23.796], [-5.428, -5.922, 23.796]]}, "notes_on_the_results": {"known_limit": "The work to part is the strained film's, while the metal's surface energy is the unstrained one. The contact angle, the cap on the work of adhesion and any interface energy therefore mix the two, and may be biased where the strain changes the film's area by over 5%, as it does in this cell. The size of that bias wasn't calculated. There is no Hubbard U, and no spin unless the metal is a magnet, so the oxide's metal ions at the cut face may be poorly described. "}, "run_times": ["search of a film's placings with PET-MAD (84 atoms): 37 s on 16 vCPUs (Intel Xeon).", "r²SCAN+rVV10 relaxation of a slab, 5 runs (28 to 84 atoms): 30 to 311 s each on 16 vCPUs (AMD EPYC, Intel Xeon)."]}